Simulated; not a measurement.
{"formula": "TmRuSi", "space_group": "Pnma", "property": "Mössbauer parameters", "of": {"nucleus": "99Ru"}, "method": {"name": "r²SCAN", "program": "our DFT code", "known_error": "In our tests its isomer shifts missed 11 measured ones by 0.06 mm/s on average, of a range of 1.9."}, "notes": ["The parameters are for atoms at rest. Velocities are for the γ ray of 89.4 keV. The coupling is eQVzz, for the excited level's tabulated quadrupole moment Q of +231 mb (Stone, IAEA, INDC(NDS)-0833, 2021).", "The isomer shift is against Ru metal, from the density at the nucleus by a straight line that is fitted to the measured shifts of 11 sites. Four of those are complex ions, which we calculated in salts of our own choice. We haven't compared this nucleus's calculated couplings with measured ones. Any hyperfine field from the 4f moments of Tm is left out.", "The remaining notes are on the crystal's structure and ground state.", "Tm is calculated as trivalent, with its 4f electrons held in the core, so their moment and levels are left out. Its PAW file is pslibrary's, regenerated with an added f projector that was set by agreement with VASP."], "caution": "The crystal's structure or ground state is in some doubt; see the notes after the results.", "values": {"sites": {"Ru": {"isomer_shift_mm_per_s": -0.21, "quadrupole_coupling_mm_per_s": 0.46, "Vzz_1e21_V_per_m2": 5.9, "asymmetry": 0.28, "Vzz_axis": "at 20° to its shortest bond (to Si)"}}}, "structure": {"cell": {"a": 6.885, "b": 4.275, "c": 7.028}, "sites": [["Tm", "4c", 0.0129, 0.25, 0.1884], ["Ru", "4c", 0.3458, 0.25, 0.9347], ["Si", "4c", 0.1972, 0.25, 0.6066]], "relaxed_in": "r²SCAN", "starting_structure": "a calculated one from the Materials Project"}, "ground_state": {"method": "r²SCAN", "program": "our DFT code", "energy_above_hull_meV_per_atom": 0, "magnetic_order_without_4f_moments": "none"}, "notes_on_the_results": {"notes": ["By Löwdin's projections, Ru's d orbitals hold 7.53 electrons, and dxy + dx²−y² − (dxz + dyz)/2 − dz² is +0.06, with z along the axis of Vzz. These counts move charge from anions to cations, so they compare only between sites with like neighbours, and to about 0.03 electron. A positive imbalance makes Vzz more positive, but uneven p orbitals, which aren't counted, often outweigh it.", "The remaining notes are on the crystal's structure and ground state.", "Learned potentials relaxed some other structures of this formula and put them higher, and DFT didn't calculate them, so one may still be lower."]}, "run_times": {"this_property": ["Our DFT code, r²SCAN single point with electric field gradients (12 atoms, 924 k-points): 12 s on 16 vCPUs (AMD EPYC).", "Our DFT code, r²SCAN single point with electric field gradients (12 atoms, 400 k-points): 25 s on 4 vCPUs (AMD EPYC).", "Our DFT code, r²SCAN single point (12 atoms, 400 k-points): 31 s on 4 vCPUs (AMD EPYC).", "Together these used 6.9 vCPU-minutes."]}}